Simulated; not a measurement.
{"formula": "C2H8Br3CdN", "space_group": "P2_1/c", "property": "effective masses", "method": {"name": "r²SCAN+rVV10 without spin–orbit coupling or phonons, as the bare bands' conductivity masses, averaged over each edge's carriers at 300 K", "program": "The DFT code and BoltzTraP2 26.3.1", "known_error": "We have no test on bands as narrow as its holes', whose masses depend strongly on the functional, and whose real carriers often hop as small polarons, while in our tests the electrons' masses of 12 semiconductors were 8% off HSE06's."}, "notes": ["A carrier's mass is the harmonic mean over directions.", "The distance to the next band is the least at one k-point, among the states within 0.1 eV of the edge.", "The remaining notes are on the crystal's structure and ground state.", "The gap in r²SCAN+rVV10 is typically 20 to 30% too narrow, by our tests."], "values": {"electron_mass_mₑ": 0.74, "electron_masses_by_direction_mₑ": {"along b": 0.55, "at 14° from [10−1]": 0.73, "at 21° from the normal to the ab plane": 1.1}, "electron_density_of_states_mass_mₑ": 0.74, "effective_density_of_conduction_states_at_300_K_per_cm3": 1.6e+19, "conduction_bottom_at": "Γ", "distance_to_the_next_conduction_band_eV": 0.1, "hole_mass_mₑ": 4.9, "hole_masses_by_direction_mₑ": {"along b": 2.9, "at 5° from c": 4.4, "at 5° from the normal to the bc plane": 27}, "hole_density_of_states_mass_mₑ": 5.1, "effective_density_of_valence_states_at_300_K_per_cm3": 2.9e+20, "valence_top_at": "Γ", "distance_to_the_next_valence_band_eV": 0.0}, "structure": {"cell": {"a": 8.781, "b": 13.456, "c": 6.969, "beta": 97.89}, "sites": [["N", "4e", 0.2169, 0.0587, 0.1856], ["H", "4e", 0.1164, 0.0752, 0.0975], ["H", "4e", 0.1714, 0.1547, 0.4078], ["H", "4e", 0.1049, 0.0304, 0.4272], ["H", "4e", 0.2382, 0.5156, 0.6679], ["H", "4e", 0.3054, 0.057, 0.4806], ["H", "4e", 0.3198, 0.1962, 0.1414], ["H", "4e", 0.3517, 0.1016, 0.9713], ["H", "4e", 0.4506, 0.0974, 0.2131], ["Cd", "4e", 0.2127, 0.7442, 0.0268], ["C", "4e", 0.1983, 0.0766, 0.3912], ["C", "4e", 0.3442, 0.1178, 0.1226], ["Br", "4e", 0.0092, 0.1679, 0.7749], ["Br", "4e", 0.2104, 0.5919, 0.288], ["Br", "4e", 0.4192, 0.657, 0.8137]], "relaxed_in": "r²SCAN+rVV10", "starting_structure": "a calculated one from the Materials Project"}, "ground_state": {"method": "r²SCAN+rVV10", "program": "dft", "energy_above_hull_meV_per_atom": 58, "magnetic_order": "none"}, "run_times": {"this_property": ["r²SCAN+rVV10 single point with band energies, 7 runs (60 atoms, 12 k-points): from 10 s (bands at 1 k-point) to 1.7 min (bands at 320 k-points) on 16 vCPUs, summing to 5.3 min.", "BoltzTraP2, band interpolation and Boltzmann transport (60 atoms, 16 bands, 462 irreducible k-points): 18 s on 4 vCPUs (AMD EPYC).", "Together these used 86 vCPU-minutes."]}}